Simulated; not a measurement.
{"formula": "La6CrGe2Se14", "space_group": "P1", "property": "relaxed structure and formation energy", "method": {"name": "r²SCAN+rVV10", "program": "dft"}, "notes": ["A learned potential took the relaxation's first steps, and DFT finished it. No distortion of lower symmetry was looked for, except any that an order of spins or orbitals brings, so the crystal may be unstable against one.", "The hull is built from a list of measured and predicted phases of these elements, in the same method. Most of those were relaxed by a learned potential and then loosely by DFT, which in a few left the potential's cell as it was.", "In our tests the cohesive energies of 22 transition metals missed by 0.4 eV per atom on average, and a compound carries its elements' errors in proportion.", "A label such as La1 counts that element's sites, in the structure's order.", "Without a U, the gap in r²SCAN+rVV10 of a compound with moments on an open d shell can be several times too narrow.", "r²SCAN+rVV10 can choose the wrong magnetic order, or give one to a crystal that really has none."], "caution": "Some of these results are doubtful; see the notes after them.", "values": {"formation_energy_eV_per_atom": -1.718, "energy_above_hull_meV_per_atom": 6, "cohesive_energy_eV_per_atom": 4.98, "band_gap_eV": 0.51, "gap_is_direct": false, "least_direct_gap_eV": 0.59, "density_g_per_cm3": 5.84, "volume_Å3_per_atom": 26.42, "magnetic_order": "ferromagnetic", "kind_of_order_is_decided_in_this_method": false, "net_moment_μB_per_formula_unit": 4.0, "dimensions_of_bonding": 3, "is_polar": true, "nearest_neighbours_Å": {"Ge–Se": 2.32, "Cr–Se": 2.62, "La–Se": 2.94}, "neighbours": {"La1, La2, La3, La4, La5 and La6": "8 Se at 2.94 to 3.42 Å", "Cr": "6 Se at 2.62 to 2.93 Å [CrSe₆ octahedron, uneven bonds, angles 84 to 95°]", "Ge1 and Ge2": "4 Se at 2.32 to 2.38 Å [GeSe₄ tetrahedron, angles 104 to 114°]", "Se1, Se2, Se3, Se4, Se8, Se9, Se10 and Se11": "1 Ge at 2.32 to 2.38 Å and 3 La at 3.03 to 3.24 Å", "Se5, Se6, Se7, Se12, Se13 and Se14": "1 Cr at 2.62 to 2.93 Å and 4 La at 2.94 to 3.42 Å"}, "shortest_distances_of_other_pairs_Å": {"La–Cr": 3.62, "La–Ge": 3.85}, "lowest_mixture_of_other_formulas": [{"formula": "La6Ge3Se14", "space_group": "P3", "share_of_atoms": 0.667, "formation_energy_eV_per_atom": -1.666, "structure_is_by_analogy": true}, {"formula": "LaCrSe3", "space_group": "Pnma", "share_of_atoms": 0.217, "formation_energy_eV_per_atom": -1.622, "structure_is_from": "the Materials Project"}, {"formula": "La2Se3", "space_group": "Pnma", "share_of_atoms": 0.063, "formation_energy_eV_per_atom": -2.356, "structure_is_by_analogy": true}, {"formula": "La10Se19", "space_group": "P4_2/n", "share_of_atoms": 0.052, "formation_energy_eV_per_atom": -2.102, "structure_is_from": "the Materials Project"}], "energy_above_that_mixture_meV_per_atom": 6}, "structure": {"cell": {"a": 6.095, "b": 10.625, "c": 10.753, "alpha": 119.24, "beta": 90.44, "gamma": 90.03}, "sites": [["La", "1a", 0, 0, 0], ["La", "1a", 0.0016, 0.4183, 0.507], ["La", "1a", 0.0048, 0.9001, 0.4129], ["La", "1a", 0.4967, 0.1276, 0.7677], ["La", "1a", 0.4983, 0.6458, 0.8637], ["La", "1a", 0.5013, 0.5423, 0.2745], ["Cr", "1a", 0.7329, 0.7721, 0.636], ["Ge", "1a", 0.0817, 0.4421, 0.9703], ["Ge", "1a", 0.5885, 0.1033, 0.3047], ["Se", "1a", 0.2081, 0.1075, 0.3083], ["Se", "1a", 0.2303, 0.3564, 0.7391], ["Se", "1a", 0.2334, 0.6757, 0.1146], ["Se", "1a", 0.2346, 0.289, 0.0501], ["Se", "1a", 0.4844, 0.9394, 0.8988], ["Se", "1a", 0.5012, 0.8567, 0.4837], ["Se", "1a", 0.5027, 0.5334, 0.5502], ["Se", "1a", 0.7018, 0.4376, 0.9669], ["Se", "1a", 0.737, 0.87, 0.161], ["Se", "1a", 0.7391, 0.1896, 0.5359], ["Se", "1a", 0.7387, 0.2538, 0.2214], ["Se", "1a", 0.9658, 0.0102, 0.7275], ["Se", "1a", 0.9659, 0.6852, 0.7875], ["Se", "1a", 0.9828, 0.6067, 0.3754]], "relaxed_in": "r²SCAN+rVV10", "before_relaxation": {"source": "a guess, made by putting other elements into another crystal's structure, and relaxing or resizing it with learned potentials", "space_group": "P3", "cell": {"a": 10.789, "c": 6.146}, "sites": [["La", "3d", 0.127, 0.3569, 0], ["La", "3d", 0.3557, 0.2275, 0.5015], ["Cr", "1a", 0, 0, 0.7685], ["Ge", "1b", "1/3", "2/3", 0.4182], ["Ge", "1c", "2/3", "1/3", 0.9148], ["Se", "1b", "1/3", "2/3", 0.7964], ["Se", "1c", "2/3", "1/3", 0.2934], ["Se", "3d", 0.0881, 0.2424, 0.5303], ["Se", "3d", 0.1024, 0.5847, 0.2666], ["Se", "3d", 0.2424, 0.1567, 0.0024], ["Se", "3d", 0.5198, 0.1024, 0.763]]}}, "notes_on_the_results": {"notes": ["Another state ties with parallel spins, which are shown by convention.", "The crystal's relaxation began in space group P3 with 23 atoms in the primitive cell, and didn't keep that symmetry.", "Through its 8 Se, each La shares faces with 2 La and 1 Cr, edges with 4 La and 1 Ge, and corners with 6 La, 1 Cr and 2 Ge. Through its 6 Se, Cr shares faces with 6 La, and corners with 6 La. Through its 4 Se, each Ge shares edges with 3 La, and corners with 6 La.", "The formation energy is relative to double hcp La, antiferromagnetic bcc Cr, diamond Ge and trigonal Se.", "Another structure of this formula, one built by analogy with a form of La₆CrGe₂S₁₄, in space group P3, lies 1 meV per atom above the crystal, which counts as a tie, and has nearly the same volume.", "The magnetic order is undecided, since the lowest states are too close to rank with confidence.", "The starting structure's symmetry leaves electrons in a partly filled degenerate level, so strains that split it were tried too, and led to this state.", "The band gap is indirect, from a point near k = (0.04, −0.54, 0.21) to the zone-boundary point k = (0.5, 0.5, −0.5). Both edges of the gap belong to the majority spin. The least direct gap within one spin lies at a point near k = (0.4, −0.33, 0.25). Here k is in the reciprocal axes of the conventional cell."], "on_the_method": {"known_error": "On compounds with a large volume per atom in our tests, it missed measured formation enthalpies by 0.06 eV per atom and volumes by 1.7% on average. Its competing phases and elements may have used any of our builds. Put on one zero, their energies agreed within 0.13 meV per atom in nine of ten, but about one magnetic run in fifty ended in another state."}}, "run_times": {"relaxation_and_ground_state": ["The learned potential PET-OMat, first guess at the structure, which DFT may not use (23 atoms): 9 s on 4 vCPUs (Intel Xeon).", "r²SCAN+rVV10 single point, 13 runs (spin-polarised): from 14 s (23 atoms, 24 k-points, light settings) to 2.6 min (46 atoms, 36 k-points) on 16 vCPUs, summing to 14 min.", "r²SCAN+rVV10 relaxation, 4 runs (spin-polarised): from 1.7 min (23 atoms, 72 k-points, 7 steps) to 11 min (46 atoms, 3×3×3 k-mesh, 9 steps) on 16 vCPUs (AMD EPYC), summing to 17 min.", "r²SCAN+rVV10 single point with band energies, 3 runs (23 atoms, 72 k-points, spin-polarised): from 91 s (bands at 45 k-points) to 3.2 min (bands at 82 k-points) on 16 vCPUs (AMD EPYC), summing to 7.5 min.", "Together these used 10 vCPU-hours."]}}